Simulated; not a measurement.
{"formula": "CuScTe2", "space_group": "C2/m", "property": "electronic permittivity and Born charges", "method": {"name": "HSE06 perturbation theory, with the ions held, on the structure from r²SCAN+rVV10", "program": "dft", "known_error": "In our tests of HSE06 on 19 crystals without moments, the electronic permittivity was typically 2% from the measured one, and at worst 35% too low."}, "notes": ["The structure's stability wasn't tested in HSE06.", "The remaining notes are on the crystal's structure and ground state.", "The ground state's two gaps alone don't show whether spin–orbit coupling has inverted the bands.", "r²SCAN+rVV10 puts Cu's and Ag's filled d levels too high, so such a compound's gap is typically 0.6 to 1.1 eV too narrow, and can close.", "With spin–orbit coupling a gap in r²SCAN+rVV10 is usually too narrow, unless the bands are inverted, so it needn't be nearer the real one than the gap without."], "caution": "Some of these results are doubtful; see the notes after them.", "values": {"electronic_permittivity": null, "refractive_index": null, "principal_refractive_indices": null, "birefringence": null, "reflectance_below_the_gap": null, "electronic_polarisability_Å3_per_formula_unit": null, "electronic_permittivity_tensor": null, "born_charges_e": null}, "structure": {"cell": {"a": 15.099, "b": 4.141, "c": 7.174, "beta": 116.93}, "sites": [["Cu", "4i", 0.0642, 0, 0.4122], ["Sc", "4i", 0.2606, 0, 0.2764], ["Te", "4i", 0.1276, 0, 0.8107], ["Te", "4i", 0.3795, 0, 0.7236]], "relaxed_in": "r²SCAN+rVV10", "starting_structure": "a calculated one, made by putting other elements into a structure from the Materials Project or the Crystallography Open Database and relaxing it with the learned potential PET-OMat"}, "ground_state": {"method": "r²SCAN+rVV10", "program": "dft", "energy_above_hull_meV_per_atom": 14, "magnetic_order": "none"}, "notes_on_the_results": {"notes": ["The numbers that follow are only as calculated, and are too unsure to count as results. The response to a field didn't converge with the k-points of our usual mesh, and no finer one was run.", "Electronic permittivity ε∞, with the ions held: 10.55 along b, and from 10.14 to 10.74 in the plane of a and c, with a mean of 10.48. Well below the gap and above the vibrations, the mean gives a refractive index of 3.237, and the birefringence is 0.094.", "Born charges in e, as means over directions: Cu +0.91, Sc +3.64 (principal values +2.53, +4.17 and +4.22), Te1 −2.35 (principal values −2.96, −2.15 and −1.94), Te2 −2.20 (principal values −2.86, −2.36 and −1.38).", "Where the gap without exact exchange is narrow or closed, as it is here, HSE06's electronic permittivity can be far off.", "Spin–orbit coupling more than halves the gap in r²SCAN+rVV10, so these values, which leave it out, may be far off.", "The remaining notes are on the crystal's structure and ground state.", "Another structure of this formula, one built by analogy with a form of AgScS₂, in space group R3m, lies 6 meV per atom below the crystal."]}, "run_times": {"this_property": ["HSE06 single point (8 atoms, 48 k-points): 24 s on 16 vCPUs (Intel Xeon).", "HSE06 DFPT permittivity and Born charges with their ground state (8 atoms, 48 k-points): 18 min on 16 vCPUs (Intel Xeon).", "Together these used 4.8 vCPU-hours."]}}